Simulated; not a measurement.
{"formula": "Mn3GeCl8", "space_group": "R-3m", "property": "effective masses", "method": {"name": "r²SCAN+U+rVV10 without spin–orbit coupling or phonons, as the bare bands' conductivity masses, averaged over each edge's carriers at 300 K", "program": "The DFT code and BoltzTraP2 26.3.1"}, "notes": ["A carrier's mass is the harmonic mean over directions.", "The distance to the next band is the least at one k-point, among the states within 0.1 eV of the edge.", "The moments are held in their order, which a real crystal may have lost at 300 K. Another order, even of nearly the same energy, can halve or double a heavy mass.", "Values are capped at 50 mₑ. A heavier mass is only rough, and the interpolation's noise can make it far too light.", "These masses can depend strongly on the U, and with the same U two codes differed by a quarter in one of our tests. Real carriers in such a crystal may hop as small polarons, which are left out.", "The remaining notes are on the crystal's structure and ground state.", "In our tests on five chlorides and bromides, the gap in r²SCAN with a U was up to 1.5 eV too narrow.", "r²SCAN+U+rVV10 can choose the wrong magnetic order, or give one to a crystal that really has none."], "caution": "Some of these results are doubtful; see the notes after them.", "structure": {"cell": {"a": 7.492, "c": 17.425}, "sites": [["Mn", "9d", 0.5, 0, 0.5], ["Ge", "3b", 0, 0, 0.5], ["Cl", "6c", 0, 0, 0.2461], ["Cl", "18h", 0.1603, 0.8397, 0.0859]], "relaxed_in": "r²SCAN+U+rVV10 (U = 1.7 eV on Mn)", "starting_structure": "a calculated one from the Alexandria database"}, "values": {"electron_mass_mₑ": 2.5, "electron_masses_by_direction_mₑ": {"in the ab plane": 1.7, "along c": "over 50"}, "electron_density_of_states_mass_mₑ": 6.5, "effective_density_of_conduction_states_at_300_K_per_cm3": 4.2e+20, "distance_to_the_next_conduction_band_of_its_spin_eV": 0.0, "hole_mass_mₑ": 3.9, "hole_masses_by_direction_mₑ": {"in the ab plane": 2.9, "along c": 13}, "hole_density_of_states_mass_mₑ": 8.9, "effective_density_of_valence_states_at_300_K_per_cm3": 6.7e+20, "distance_to_the_next_valence_band_of_its_spin_eV": 0.08}, "ground_state": {"method": "r²SCAN+U+rVV10", "program": "dft", "energy_above_hull_meV_per_atom": 26, "magnetic_order": "antiferromagnetic"}, "notes_on_the_results": {"notes": ["Electrons: 1.70 mₑ in the ab plane and 560 along c, with a harmonic mean of 2.54. Their density-of-states mass, with all bands and valleys, is 6.51 mₑ. Two bands of one spin meet at the edge, to within 5 meV.", "The magnetic cell is twice as large as the crystal's primitive cell. That folds the bands, so the next band can be the same one, brought from another wavevector.", "The remaining notes are on the crystal's structure and ground state.", "The crystal's relaxation began in space group C2/m with 12 atoms in the primitive cell, and ended within 0.03 Å of the higher symmetry of space group R-3m."], "on_the_method": {"known_error": "We have no test on magnets or on bands as narrow as its holes', whose masses depend strongly on the functional and the U, and whose real carriers often hop as small polarons."}}, "run_times": {"this_property": ["r²SCAN+U+rVV10 single point with band energies, 6 runs (24 atoms, 72 k-points, spin-polarised): from 20 s (bands at 2 k-points) to 2.1 min (bands at 320 k-points) on 16 vCPUs (AMD EPYC), summing to 7.5 min.", "BoltzTraP2, band interpolation and Boltzmann transport (24 atoms, 14 bands, 478 irreducible k-points): 6 s on 4 vCPUs (AMD EPYC).", "Together these used 2.0 vCPU-hours."]}}